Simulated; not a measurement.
{"formula": "Ti13Sn3", "space_group": "Amm2", "property": "Bader charges", "method": {"name": "r²SCAN, with Bader's analysis of the density", "program": "our DFT code", "known_error": "In our tests on over 100 crystals, our DFT code's and VASP's mean charges of an element differed by 0.01 e in the median, and by about 0.3 e at most, in perchlorates, where our DFT code's match a calculation with all the electrons."}, "notes": ["Sites are numbered by element in the order of the structure's list, and are given only where an element's atoms differ by 0.05 e or more.", "A Bader charge is not an oxidation state: in a salt it's usually smaller, and in an alloy it also counts how the atoms share the space.", "Our own script averages the atoms' charges, and gives any maximum of the density on a bond between two like atoms of a non-metal or metalloid to those atoms.", "Electrons between the atoms, as in an electride, count as an atom's unless the density has a maximum there.", "The values leave out spin–orbit coupling.", "The remaining notes are on the crystal's structure and ground state.", "r²SCAN can give a metal moments that are too large, or that the real one lacks, and can choose the wrong order."], "structure": {"cell": {"a": 9.466, "b": 5.722, "c": 10.554}, "sites": [["Ti", "2a", 0, 0, 0], ["Ti", "2a", 0, 0, 0.4847], ["Ti", "2b", 0.5, 0, 0.0016], ["Ti", "4c", 0.2426, 0, 0.6402], ["Ti", "4d", 0, 0.2439, 0.7572], ["Ti", "4e", 0.5, 0.2424, 0.7466], ["Ti", "8f", 0.2469, 0.2441, 0.894], ["Sn", "2b", 0.5, 0, 0.4887], ["Sn", "4c", 0.2482, 0, 0.1524]], "relaxed_in": "r²SCAN", "starting_structure": "a calculated one from the Alexandria database"}, "values": {"mean_charges_e": {"Ti": 0.4, "Sn": -1.75}, "charges_of_unlike_sites_e": {"Ti1": 0.52, "Ti2": 0.19, "Ti3": 0.61, "Ti4": 0.39, "Ti5": 0.17, "Ti6": 0.57, "Ti7": 0.42}, "mean_basin_volumes_Å3": {"Ti": 15.4, "Sn": 28.4}}, "ground_state": {"method": "r²SCAN", "program": "our DFT code", "energy_above_hull_meV_per_atom": 32, "magnetic_order": "antiferromagnetic"}, "run_times": {"this_property": ["Our DFT code, r²SCAN single point with Bader charges (32 atoms, 200 k-points, spin-polarised): 16 min on 16 vCPUs (Intel Xeon)."]}}